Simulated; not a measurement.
{"property": "adsorption energy", "adsorbate": "SiH2(NEt2)2", "adsorbate_name": "bis(diethylamino)silane", "adsorbate_formula": "C8H22N2Si", "surface": "α-quartz SiO₂(0001) with 9.7 geminal silanols per nm²", "series": ["Adsorption of the disubstituted silanes, SiH2X2, on α-quartz SiO₂(0001) with 9.7 geminal silanols per nm², changing the group X", "Adsorption of SiH2(NEt2)2 on hydroxylated SiO₂, changing its form and face"], "definition": "The energy of the slab with one adsorbate, less those of the relaxed clean slab and the free adsorbate, so that a negative one means binding. It has no zero-point, thermal or spin–orbit term.", "method": "Plane-wave PAW DFT, with a dipole correction and Gaussian smearing of 0.01 eV, extrapolated to none. r²SCAN+rVV10 relaxed the slabs at a cutoff of 570 eV with the Γ point. rev-vdW-DF2, RPBE-D3, HSE06-D3 and ωB97M-V are self-consistent single points on those structures, at 510 eV (570 for ωB97M-V). D3 is the dftd3 library's, with zero damping for RPBE and Becke–Johnson damping for HSE06. The free adsorbate is in a box, at Γ, relaxed from a conformer that the learned potential OrbMol chose. The DFT code's cutoffs are the middle of a smooth edge, and its single points have its search for lower electronic states. The slab's runs have no spin, and that with the adsorbate was tested for a magnetic state.", "slab": "The slab was cut from the bulk crystal, with five planes of Si. Its lowest layers are held at the bulk's places, and their cut bonds are capped with OH. Its top was annealed with the learned potential PET-MAD-S 1.6, and r²SCAN+rVV10 then chose among several forms. Its cell has 35 Si, 84 O and 28 H, and one adsorbate on one side, which is 0.70 per nm².", "search": "The learned potential PET-MAD with D3 and another learned potential proposed poses from 240 starts and 48 further moves. DFT took a few steps in 10 trials, and went on to relax 4. The search was for the whole molecule, and didn't look for its reactions, whose products may lie much lower. Starts were put in contact, so a barrier may lie between the gas and a structure here.", "known_errors": "Against 14 measured energies of small molecules on hydroxylated silica, r²SCAN+rVV10 failed our check. It missed them by 0.51 eV on average (95% of their mean), mostly binding too strongly, and changes between like cases by 0.30 eV (326%). The other methods' errors in the energies were 83% in rev-vdW-DF2, 78% in RPBE-D3, 101% in HSE06-D3 and 93% in ωB97M-V. All but one of those cases set a powder against the best site of a small patch of glass, which has deep hollows and strained Si. They leave out additions across a Si–O bond, by a rule made after the first results. On quartz, the one crystal, r²SCAN+rVV10's error was 5%. None of those adsorbates had Si. In 76 adsorptions of molecules on silicon and, less often, its oxide and nitride, mostly weak ones, the mean differences from our values corrected to CCSD(T) were 8% (0.05 eV) for r²SCAN+rVV10, 10% for rev-vdW-DF2, 12% for ωB97M-V, 15% for RPBE-D3 and 17% for HSE06-D3. In 70 random cases, two searches that were at least as thorough as this one differed by over 0.05 eV in five (by up to 1.2 eV, or about 50%), and in a sixth only one of them found a minimum with the molecule whole. So a lower structure is missed in a few per cent or more. In 25 cases, 1.3 to 2 times the area moved the energy by 0.02 eV on average (1%), and 0.19 at most. In 27 cases on nine crystalline faces, a slab half as thick again moved it by 0.01 eV on average (1%) and 0.08 at most, but on rutile TiO₂(110) the thickness moved it by up to 0.3 eV (12%).", "adsorption_energy_eV": {"r²SCAN+rVV10": -0.8, "rev-vdW-DF2": -0.72, "RPBE-D3": -0.7, "HSE06-D3": -0.8, "ωB97M-V": -0.76}, "agreement": "The 5 functionals agree on the sign. They span 0.10 eV, or 13% of r²SCAN+rVV10's value.", "log10_of_the_desorption_rate_per_s": {"about": "Only an estimate, which takes the binding energy for the barrier. Its prefactor of 1e16 per second is assumed, and could be off by two or three powers of ten. Each 0.1 eV of error in the energy is about another, and r²SCAN+rVV10 mostly binds too strongly, so the true rate is probably higher, and may lie outside the range. A reaction may come first.", "150 °C": {"r²SCAN+rVV10": 6, "range_over_the_functionals": [6, 8]}, "300 °C": {"r²SCAN+rVV10": 9, "range_over_the_functionals": [9, 10]}}, "in_r²SCAN+rVV10": {"geometry": {"about": "A bond here is a distance within 0.4 Å of the sum of two covalent radii, or 0.3 Å with H.", "binding": "No atom of it is within bonding distance of the surface. It accepts 1 hydrogen bond.", "hydrogen_bonds_ang": [{"surface O–H···N": 1.59}], "height_of_its_lowest_C_over_the_outermost_O_ang": 2.31, "its_most_changed_bonds_free_and_adsorbed_ang": {"Si–N": [[1.713, 1.768], [1.711, 1.703]], "C–N": [[1.457, 1.48], [1.455, 1.474], [1.455, 1.462], [1.458, 1.457]]}, "largest_move_in_the_slab_but_for_H_ang": {"O": 0.27}, "shortest_distance_to_its_periodic_images_ang": 5.16}, "parts_of_the_energy_eV": {"straining_the_slab": 0.4, "straining_the_adsorbate": 0.15, "between_its_periodic_images_without_the_slab": -0.01, "joining_the_two_in_those_shapes": -1.34}, "rVV10's_term_within_the_whole_eV": -0.45, "bader_charges_e": {"net_on_the_adsorbate's_atoms": 0.11, "at_its_closest_bonds_before_and_after": {"surface H (which had bonds to 1 O)": [0.64, 0.63], "adsorbate N (which had bonds to 2 C and 1 Si)": [-1.55, -1.49]}}, "dipole_of_the_free_adsorbate_debye": 1.08, "shift_of_the_vacuum_level_on_adsorption_eV": -0.86, "other_relaxed_structures": [{"binding": "No atom of it is within bonding distance of the surface. It accepts 1 hydrogen bond.", "energy_from_the_same_zero_eV": -0.75}, {"binding": "No atom of it is within bonding distance of the surface, and it has no ordinary hydrogen bond.", "energy_from_the_same_zero_eV": -0.66}], "structure": {"about": "In Å, from the slab's nearest atom, with z along the outward normal.", "cell_ang": [[12.878, 0.0, 0.0], [-6.439, 11.153, 0.0], [0.0, 0.0, 33.0]], "adsorbate": ["Si -0.46 -2.06 1.54", "H 0.94 -2.49 1.77", "H -0.98 -2.42 0.20", "C -1.76 -2.35 5.12", "C -1.06 -3.14 4.02", "N -1.49 -2.81 2.67", "C -2.88 -3.11 2.33", "C -3.19 -4.60 2.28", "H -1.66 -1.28 4.95", "H -2.83 -2.58 5.15", "H -1.34 -2.60 6.09", "H 0.02 -2.96 4.08", "H -1.19 -4.22 4.20", "H -3.56 -2.61 3.04", "H -3.09 -2.68 1.35", "H -3.06 -5.09 3.25", "H -2.54 -5.09 1.55", "H -4.23 -4.76 1.96", "C 0.64 0.46 3.70", "C 0.75 0.37 2.19", "N -0.38 -0.30 1.52", "C -1.70 0.35 1.71", "C -1.76 1.78 1.21", "H 0.57 -0.54 4.15", "H -0.23 1.03 4.02", "H 1.53 0.94 4.11", "H 0.86 1.37 1.76", "H 1.65 -0.18 1.91", "H -2.43 -0.25 1.15", "H -1.99 0.30 2.77", "H -1.09 2.45 1.76", "H -1.51 1.84 0.15", "H -2.78 2.16 1.33"], "nearest_atoms_of_the_slab": ["H 0.00 0.00 0.00", "H 0.56 1.91 -1.10", "O -3.67 -3.08 -1.01", "O -3.09 -0.42 -1.22", "O 0.33 0.31 -0.93", "H 1.36 -2.85 -1.10", "O -2.36 1.72 -2.47", "O -1.44 -3.01 -2.47", "H -3.48 -1.31 -1.18", "H 0.05 -4.77 -1.01", "H -2.35 -6.05 -1.11", "O -1.94 -5.17 -1.28", "H -4.62 -3.30 -1.07", "O 0.89 2.84 -1.23", "O -4.55 1.85 -1.02", "O 1.76 -1.97 -1.20", "H -4.17 3.53 -1.11", "H -1.77 4.76 -0.99", "Si -2.68 -3.93 -2.01", "O 1.01 -4.59 -0.99", "Si -3.66 0.87 -1.99", "O -0.82 4.95 -0.97", "Si 1.07 -0.70 -1.95", "Si 0.11 4.04 -1.97", "O -3.77 4.42 -1.25", "H -5.50 1.65 -1.01", "O -2.70 -7.79 -1.01", "O 0.09 -1.06 -3.19"]}}, "orbital_levels_from_the_vacuum_eV": {"about": "A thin slab's edges differ from a thick crystal's, and may be those of either face. An empty level within 1.2 eV of the vacuum is left out.", "r²SCAN+rVV10": {"clean_slab_over_the_whole_zone": {"highest_filled": -8.37, "lowest_empty": -1.91}, "free_adsorbate": {"highest_filled": -4.99}, "with_the_adsorbate_on_the_mesh": {"highest_filled": -5.17, "shares_of_those_on_the_adsorbate": [0.97]}}, "HSE06": {"clean_slab_over_the_whole_zone": {"highest_filled": -9.29, "lowest_empty": -1.64}, "free_adsorbate": {"highest_filled": -5.65}, "with_the_adsorbate_on_the_mesh": {"highest_filled": -5.83, "shares_of_those_on_the_adsorbate": [0.97]}}}, "runs_below": "They are those on the slab with its adsorbate, and any that ran out of memory. The references' had like inputs, and are left out with their warnings. The first steps were stopped after six on purpose, which the DFT code can call a failure.", "run_times": ["relaxations with a learned potential, and not DFT (180 atoms): 46 s on one shared H100.", "search for poses with the learned potential PET-MAD-S 1.6.0 and D3 (180 atoms): 1,595 s on 16 vCPUs (Intel Xeon).", "r²SCAN+rVV10 first steps from several poses in the DFT code, 3 runs (180 atoms): 236 to 578 s each on 8 vCPUs (AMD EPYC).", "r²SCAN+rVV10 relaxation, 4 runs (180 atoms): 209 to 338 s each on 8 vCPUs (AMD EPYC).", "run in the DFT code that needed more memory, 3 runs: 109 to 143 s each on 8 vCPUs (AMD EPYC).", "r²SCAN+rVV10 single point, 3 runs (180 atoms): 94 to 156 s each on 16 vCPUs (AMD EPYC).", "rev-vdW-DF2 and RPBE single points (180 atoms): 57 s on 8 vCPUs (AMD EPYC).", "HSE06 single point (180 atoms): 20 s on one H200.", "ωB97M-V single point (180 atoms): 26 s on one H200."]}